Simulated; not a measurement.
{"formula": "CaSi7N10", "space_group": "Pc", "property": "Seebeck coefficient against doping and temperature", "of": {"carriers": "electrons"}, "method": {"name": "Boltzmann equation at a constant relaxation time, on r²SCAN's bands with spin–orbit coupling", "program": "The DFT code and BoltzTraP2 26.3.1", "known_error": "In our only tests with gaps over 1 eV in r²SCAN, on three oxides and TiCoSb, whose gaps reach 2.2 eV, it fell short of all 14 measured coefficients, typically by a third."}, "notes": ["BoltzTraP2 interpolated the bands from 175 k-points that symmetry leaves distinct, and misses further points near the edges by about 3 meV.", "Each mass is that of one parabolic band with as many electrons and the same conductivity or Seebeck coefficient.", "The values without an axis are for grains of all orientations side by side. In so low a symmetry the axes are the conductivity's principal ones, which are found anew at each doping and temperature.", "While one sign of carrier conducts, the coefficient depends on how the relaxation time changes with energy, and not on its length. The second set of values has scattering in proportion to the density of states, which in doped crystals missed measurements by more, nearly always falling short, and sometimes had the wrong sign.", "The highest power factor is sought among the dopings of 10¹⁷ to 10²¹ per cm³ that give the coefficient the carriers' own sign, and leave the Fermi level within 0.5 eV of the gap.", "Doping only moves the Fermi level in the static crystal's bands, which is crude at 10²¹ per cm³. Phonon drag and polarons are left out, and whether the crystal can be so doped or so heated isn't calculated.", "The remaining notes are on the crystal's structure and ground state.", "The gap in r²SCAN is typically 20 to 30% too narrow, by our tests."], "structure": {"cell": {"a": 6.811, "b": 6.754, "c": 9.602, "beta": 105.55}, "sites": [["Ca", "2a", -0.0026, 0.0087, -0.0032], ["Si", "2a", 0.0594, 0.3735, 0.3113], ["Si", "2a", 0.246, 0.369, 0.63], ["Si", "2a", 0.3701, 0.0238, 0.2949], ["Si", "2a", 0.4254, 0.371, 0.9337], ["Si", "2a", 0.5564, 0.0251, 0.6047], ["Si", "2a", 0.6133, 0.3791, 0.238], ["Si", "2a", 0.7995, 0.3963, 0.5471], ["N", "2a", 0.0244, 0.3765, 0.4896], ["N", "2a", 0.1563, 0.1502, 0.288], ["N", "2a", 0.2079, 0.4214, 0.7975], ["N", "2a", 0.3408, 0.1339, 0.6449], ["N", "2a", 0.413, 0.4613, 0.098], ["N", "2a", 0.4565, 0.1182, 0.95], ["N", "2a", 0.5868, 0.1298, 0.2555], ["N", "2a", 0.6231, 0.4979, 0.397], ["N", "2a", 0.7522, 0.1641, 0.5928], ["N", "2a", 0.8312, 0.4229, 0.1831]], "relaxed_in": "r²SCAN", "starting_structure": "a calculated one from the Materials Project"}, "values": {"net_doping_per_cm3": [1e+18, 1e+19, 1e+20, 1e+21], "seebeck_coefficient_microvolt_per_K": {"300 K": [-419, -227, -77, -9], "600 K": [-510, -314, -137, -26], "900 K": [-565, -368, -181, -49]}, "seebeck_coefficient_with_scattering_by_density_of_states_microvolt_per_K": {"300 K": [-366, -179, -44, 27], "600 K": [-454, -260, -87, 38], "900 K": [-505, -308, -123, 28]}, "seebeck_coefficient_by_axis_microvolt_per_K": {"best conducting": {"300 K": [-420, -228, -79, -16], "600 K": [-513, -317, -140, -36], "900 K": [-570, -373, -187, -61]}, "second": {"300 K": [-419, -228, -78, -15], "600 K": [-512, -316, -139, -30], "900 K": [-567, -370, -184, -51]}, "third": {"300 K": [-417, -225, -74, 19], "600 K": [-506, -310, -131, 5], "900 K": [-555, -358, -170, -19]}}, "conductivity_over_relaxation_time_1e18_per_ohm_m_s": {"300 K": [0.048, 0.48, 4.4, 22], "600 K": [0.044, 0.44, 4.1, 20], "900 K": [0.039, 0.39, 3.6, 18]}, "conductivity_over_relaxation_time_by_axis_1e18_per_ohm_m_s": {"best conducting": {"300 K": [0.054, 0.54, 5.0, 28], "600 K": [0.05, 0.5, 4.7, 26], "900 K": [0.045, 0.45, 4.2, 24]}, "second": {"300 K": [0.048, 0.48, 4.4, 24], "600 K": [0.045, 0.44, 4.1, 23], "900 K": [0.04, 0.4, 3.7, 20]}, "third": {"300 K": [0.042, 0.42, 3.7, 12], "600 K": [0.038, 0.37, 3.4, 12], "900 K": [0.032, 0.32, 2.9, 11]}}, "fermi_level_above_the_conduction_band_bottom_eV": {"300 K": [-0.06, 0.01, 0.13, 0.46], "600 K": [-0.18, -0.06, 0.11, 0.44], "900 K": [-0.32, -0.14, 0.07, 0.4]}, "conductivity_mass_in_electron_masses": {"300 K": [0.58, 0.59, 0.65, 1.3], "600 K": [0.64, 0.64, 0.69, 1.4], "900 K": [0.72, 0.73, 0.79, 1.5]}, "seebeck_mass_in_electron_masses": {"300 K": [0.56, 0.56, 0.58, 0.3], "600 K": [0.57, 0.57, 0.58, 0.43], "900 K": [0.58, 0.58, 0.59, 0.55]}, "highest_power_factor_over_relaxation_time_1e10_W_per_m_K2_s": {"300 K": 3.0, "600 K": 7.7, "900 K": 12}, "doping_at_that_power_factor_per_cm3": {"300 K": 3e+19, "600 K": 9e+19, "900 K": 1e+20}, "seebeck_coefficient_at_that_power_factor_microvolt_per_K": {"300 K": -137, "600 K": -145, "900 K": -159}, "gap_of_these_bands_eV": 4.3}, "ground_state": {"method": "r²SCAN", "program": "dft", "energy_above_hull_meV_per_atom": 54, "magnetic_order": "none"}, "notes_on_the_results": {"notes": ["The bands have a gap of 4.30 eV, against a gap of 4.30 eV without spin–orbit coupling.", "Within 0.3 eV of their bottom, the conduction bands have minima at Γ (one valley)."]}, "run_times": {"this_property": ["r²SCAN+SOC single point with band energies, 3 runs (36 atoms, 24 k-points): from 42 s (bands at 47 k-points) to 3.7 min (bands at 136 k-points) on 16 vCPUs, summing to 6.1 min.", "BoltzTraP2, band interpolation and Boltzmann transport (36 atoms, 36 bands, 175 irreducible k-points): 6 s on 4 vCPUs (Intel Xeon).", "BoltzTraP2, band interpolation and search for valleys (36 atoms, 36 bands, 175 irreducible k-points): 2 s on 4 vCPUs (Intel Xeon).", "Together these used 99 vCPU-minutes."]}}